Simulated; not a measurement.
{"formula": "HfZn2In", "space_group": "P4/mmm", "property": "relaxed structure and formation energy", "method": {"name": "r²SCAN", "program": "dft", "known_error": "On alloys and other crystals with few anions or none in our tests, it missed measured formation enthalpies by 0.05 eV per atom and volumes by 1.5% on average. Its competing phases and elements may have used one too. Put on one zero, their energies agreed within 0.13 meV per atom in nine of ten, but about one magnetic run in fifty ended in another state."}, "notes": ["A learned potential took the relaxation's first steps, and DFT finished it. No distortion of lower symmetry was looked for, except any that an order of spins or orbitals brings, so the crystal may be unstable against one.", "The values with spin–orbit coupling rest on a further run, with no atom moved. All the others leave it out.", "The hull is built from a list of measured and predicted phases of these elements, in the same method. Most of those were relaxed by a learned potential and then loosely by DFT, which in a few left the potential's cell as it was.", "In our tests the cohesive energies of 22 transition metals missed by 0.4 eV per atom on average, and a compound carries its elements' errors in proportion.", "The states at the Fermi level are averaged over about 0.1 eV.", "The formation energy is relative to hcp Hf, hcp Zn and tetragonal In.", "Our list of phases has no other structure of this formula, so none was compared."], "structure": {"cell": {"a": 4.177, "c": 4.063}, "sites": [["Hf", "1a", 0, 0, 0], ["Zn", "2e", 0, 0.5, 0.5], ["In", "1c", 0.5, 0.5, 0]], "relaxed_in": "r²SCAN", "before_relaxation": {"source": "a calculated one, made by putting other elements into a structure from the Materials Project or the Crystallography Open Database and relaxing it with the learned potential PET-OMat", "space_group": "P4/mmm", "cell": {"a": 4.229, "c": 4.086}, "sites": [["Hf", "1a", 0, 0, 0], ["Zn", "2e", 0, 0.5, 0.5], ["In", "1c", 0.5, 0.5, 0]]}}, "values": {"formation_energy_eV_per_atom": -0.251, "energy_above_hull_meV_per_atom": 0, "cohesive_energy_eV_per_atom": 3.18, "band_gap_eV": 0.0, "states_at_fermi_level_per_eV_per_atom": 0.3, "unenhanced_sommerfeld_coefficient_mJ_per_K2_per_mol_of_atoms": 0.71, "density_g_per_cm3": 9.93, "volume_Å3_per_atom": 17.72, "magnetic_order": "none", "formation_energy_with_spin_orbit_eV_per_atom": -0.251, "band_gap_with_spin_orbit_eV": 0.0, "states_at_fermi_level_with_spin_orbit_per_eV_per_atom": 0.3, "dimensions_of_bonding": 3, "is_polar": false, "nearest_neighbours_Å": {"Hf–Zn": 2.91, "Zn–In": 2.91}, "neighbours": {"Hf": "8 Zn at 2.91 Å and 4 In at 2.95 Å [cuboctahedron]", "Zn": "4 Hf at 2.91 Å, 4 In at 2.91 Å and 4 Zn at 2.95 Å [cuboctahedron]", "In": "8 Zn at 2.91 Å and 4 Hf at 2.95 Å [cuboctahedron]"}, "lowest_mixture_of_other_formulas": [{"formula": "Hf6Zn23", "space_group": "Fm-3m", "share_of_atoms": 0.527, "formation_energy_eV_per_atom": -0.219, "structure_is_from": "Alexandria"}, {"formula": "Hf2In5", "space_group": "P4/mbm", "share_of_atoms": 0.35, "formation_energy_eV_per_atom": -0.251, "structure_is_from": "the Materials Project"}, {"formula": "HfZn2", "space_group": "Fd-3m", "share_of_atoms": 0.123, "formation_energy_eV_per_atom": -0.288, "structure_is_from": "the Materials Project"}], "energy_above_that_mixture_meV_per_atom": -12}, "notes_on_the_results": {"notes": ["The relaxed crystal is itself among the listed phases, one built by analogy with a form of HfZn₂Ga.", "No lower state came from starting with parallel or opposed spins."]}, "run_times": {"relaxation_and_ground_state": ["The learned potential PET-MAD, first guess at the structure, which DFT may not use (4 atoms): 10 s on 4 vCPUs (AMD EPYC).", "r²SCAN single point, 9 runs: from 7 s (4 atoms, 128 k-points, spin-polarised) to 18 s (8 atoms, 216 k-points, spin-polarised, light settings) on 4 vCPUs (AMD EPYC), summing to 99 s.", "r²SCAN relaxation (4 atoms, 588 k-points, 4 steps): 10 s on 4 vCPUs (AMD EPYC).", "r²SCAN relaxation (4 atoms, 2,816 k-points, 5 steps): 12 s on 16 vCPUs (AMD EPYC).", "r²SCAN single point with band energies (4 atoms, 588 k-points, bands at 270 k-points): 14 s on 4 vCPUs (AMD EPYC).", "r²SCAN single point with density of states (4 atoms, 2,000 k-points): 16 s on 4 vCPUs (AMD EPYC).", "r²SCAN+SOC single point with density of states (4 atoms, 2,000 k-points): 23 s on 16 vCPUs (AMD EPYC).", "Together these used 19 vCPU-minutes."]}}